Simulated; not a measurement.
{"formula": "Ti2CuIn", "space_group": "P4/mmm", "property": "plasma frequency and Fermi velocity", "method": {"name": "r²SCAN", "program": "The DFT code and BoltzTraP2 26.3.1", "known_error": "In our tests on 28 metals, its plasma frequencies missed the measured ones by 13% in the median and were mostly too high, most of all in the magnets Fe and FeSn, at 1.7 and 2.6 times the measured."}, "notes": ["BoltzTraP2 interpolated the bands from 1020 irreducible k-points. The sums over the Fermi surface are at 300 K, without spin–orbit coupling. The plasma frequency is Drude's, unscreened. All electrons are taken to have one mean free path λ, which isn't calculated. Correlations that make electrons heavier are left out.", "These are the figures of the magnetic order that is given, and can change much with that order.", "The remaining notes are on the crystal's structure and ground state.", "r²SCAN can give a metal moments that are too large, or that the real one lacks, and can choose the wrong order."], "caution": "The crystal's structure or ground state is in some doubt; see the notes after the results.", "structure": {"cell": {"a": 2.889, "c": 8.019}, "sites": [["Ti", "2g", 0, 0, 0.2175], ["Cu", "1c", 0.5, 0.5, 0], ["In", "1d", 0.5, 0.5, 0.5]], "relaxed_in": "r²SCAN", "starting_structure": "a calculated one from the Alexandria database"}, "values": {"plasma_frequency_eV": 3.97, "rms_fermi_velocity_1e5_m_per_s": 4.12, "resistivity_times_mean_free_path_1e-16_ohm_m2": 14.0, "lowest_plasma_frequency_eV": 2.87, "highest_plasma_frequency_eV": 4.42, "resistivity_times_mean_free_path_along_best_axis_1e-16_ohm_m2": 11.2, "resistivity_times_mean_free_path_along_worst_axis_1e-16_ohm_m2": 28.1}, "ground_state": {"method": "r²SCAN", "program": "dft", "energy_above_hull_meV_per_atom": 50, "magnetic_order": "antiferromagnetic"}, "notes_on_the_results": {"notes": ["The plasma frequency is 4.42 eV in the ab plane and 2.87 along c, with a root mean square of 3.97. On their own k-mesh, these sums have 0.60 states per eV and atom at the Fermi level.", "The resistivity times λ is 11.2 × 10⁻¹⁶ Ω m² in the ab plane and 28.1 along c, with a harmonic mean of 14.0.", "The remaining notes are on the crystal's structure and ground state.", "Another structure of this formula, one from Alexandria in space group I4/mmm, lies 13 meV per atom below the crystal."]}, "run_times": {"this_property": ["r²SCAN single point with band energies, 8 runs (8 atoms, 1,536 k-points, spin-polarised): from 14 s (bands at 387 k-points) to 56 s (bands at 70 k-points) on 16 vCPUs, summing to 4.4 min.", "BoltzTraP2, band interpolation and Boltzmann transport, 4 runs (8 atoms): from 7 s (12 bands, 70 irreducible k-points) to 18 s (14 bands, 1,020 irreducible k-points) on 4 vCPUs (AMD EPYC), summing to 47 s.", "Together these used 74 vCPU-minutes."]}}